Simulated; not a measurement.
{"material": "amorphous SiO₂/largely crystalline HfO₂ with an oxide layer of 75% Ta and 25% Ga", "family": "dipole layers between amorphous silica and largely crystalline hafnia", "design": {"dopant": "Ga", "codopant": "Ta", "share": 75}, "added_cations_1e14_per_cm2": {"Ga": 1.81, "Ta": 5.44}, "method": "Learned potentials made this structure. NEP89 quenched the two films, and PET-MAD relaxed them, and then, with every mass set to 25 u, melted the middle of the stack at 5000 K, held it at 3200 K for 4.5 ps, cooled it to 1400 K in 9 ps and then to 100 K, and relaxed it. r²SCAN at 500 eV (PAW, Γ point, dipole correction) then relaxed it for up to 12 steps, towards 0.12 eV/Å. Atoms tagged 0 stayed where the potentials put them, and those tagged 2 moved as one body. The undoped stacks' and crystalline oxides' values were calculated beforehand in the DFT code, with the same PAW files. A threshold shift is the vacuum step of a blank, which is the same stack with a layer of HfO₂, less this stack's.", "check_against_measurements": "This method missed its check: for six elements, differences between mean shifts were 0.32 V off, where 0.25 was allowed and predicting no change gives 0.44. That supports a large change's direction, and not its size. The other quantities are unchecked. No measured shift was compared for Ga.", "limits": "There is no silicon channel, gate metal or fixed charge, and the layer was put at the interface by hand. The potentials have no explicit long-range electrostatics. PET-MAD's energies favour large dipoles more than r²SCAN's do, so it probably exaggerates differences between layers. The slab's free faces can set its gap. The melt's height is fixed by an assumed volume for each oxide, which the added thickness mostly repeats.", "note": "This is one small glass. Its step scatters from glass to glass by 0.6 to 1.2 V, depending on the layer, so only the mean of many is a prediction. A state's shares are as the DFT code divides it among the atoms, and another division would give other shares.", "zero_of_the_shifts": "The blank only adds HfO₂ to HfO₂, which should shift nothing, yet its vacuum step lies 0.26 ± 0.05 V from that of the stack with no layer, for an unknown cause. So the zero of these shifts is unsure by about that much, and those from the blank were mostly more negative than the measured ones. This layer's mean shift is negative from the blank and positive from the stack with no layer, so the calculation doesn't show which way it moves a threshold.", "threshold_shift_of_all_cells_V": {"mean": -0.124, "standard_error": 0.075, "cells": 127, "mean_from_the_stack_with_no_layer": 0.145}, "r2SCAN": {"vacuum_step_hafnia_less_silica_eV": -2.601, "slab_gap_eV": 3.101, "highest_filled_state_shares": {"Si": 0.03, "O": 0.96, "Hf": 0.0, "Ta": 0.0, "Ga": 0.01}, "lowest_empty_state_shares": {"Si": 0.01, "O": 0.34, "Hf": 0.08, "Ta": 0.58, "Ga": 0.0}, "threshold_shift_V": 0.768, "largest_force_left_eV_per_angstrom": 0.082, "dopants": {"Ga": {"effective_coordination_number": 4.1, "oxygen_bond_angstrom": 1.878, "share_of_its_oxygens_on_Si": 0.56, "share_of_its_oxygens_on_Hf": 0.33}, "Ta": {"effective_coordination_number": 5.04, "oxygen_bond_angstrom": 1.948, "share_of_its_oxygens_on_Si": 0.25, "share_of_its_oxygens_on_Hf": 0.64}}, "Si_O_Si_bridges": 40, "oxygens_on_one_Si": 17, "O_O_bonds": 0}, "structure_from_the_learned_potentials": {"cell_angstrom": [10.5, 10.5, 30.0], "elements": "Si O O O O Si O Si O O O O O O O O Si O O O O Si Si O Si Si Si Si O O O O O O O O O Si O O O Si Si O O O Si O Si Si Si Si O O Si O O O O O O O Si Si O O Si Si O Si O O Hf O O O Hf O O Hf O Hf Hf Hf O O O Hf Hf Hf O O O O O O O O O O O Hf O Hf Hf O O O Hf Hf O Hf O Hf O O O O O Hf Hf O O O O O Hf O O O O Hf Hf O Hf O O O O O O O Hf Hf O O O O O O O O O O O O Ta Ta O O O Ta Ta Ga O Ta O O Ta Ga", "tags": "11111001100110100000000001110111011111111100100110011011011010110000000121211111112121121212121212212222112111111121222221222111221221112222122211111111111111111111111111", "positions_angstrom": [[2.838, 0.134, 14.701], [4.081, 5.405, 10.64], [7.87, 7.461, 11.15], [2.232, 6.164, 12.438], [1.567, 5.477, 10.015], [8.188, 0.898, 7.021], [1.486, 5.811, 5.372], [5.407, 1.153, 13.649], [8.876, 5.332, 12.429], [5.612, 6.841, 7.369], [10.018, 4.666, 8.631], [5.716, 3.344, 10.796], [10.216, 4.602, 15.978], [2.063, 1.444, 7.992], [8.789, 9.672, 10.513], [3.98, 1.221, 6.043], [5.26, 0.381, 6.614], [0.76, 6.857, 7.687], [5.217, 0.581, 8.215], [10.128, 4.132, 6.125], [8.543, 2.496, 7.348], [6.962, 6.324, 8.167], [1.515, 7.2, 6.281], [6.756, 0.891, 6.209], [4.861, 9.972, 9.323], [8.608, 3.974, 13.302], [6.773, 2.267, 11.386], [5.267, 4.146, 17.46], [9.312, 0.175, 6.047], [2.377, 1.184, 13.159], [6.27, 5.619, 12.072], [2.626, 3.618, 11.875], [3.102, 7.544, 6.495], [6.658, 1.125, 14.743], [6.08, 1.056, 12.196], [9.113, 1.675, 16.139], [6.218, 9.303, 9.987], [7.828, 0.652, 15.784], [1.419, 0.071, 10.303], [10.07, 1.415, 9.366], [6.439, 5.498, 9.455], [2.601, 5.135, 11.216], [1.259, 4.335, 6.085], [4.125, 8.691, 8.63], [9.948, 3.172, 13.701], [7.865, 5.227, 7.302], [2.407, 1.551, 6.362], [7.554, 7.15, 13.776], [7.67, 6.44, 12.34], [0.943, 5.465, 8.508], [9.067, 4.085, 7.38], [8.72, 0.58, 9.71], [5.321, 9.146, 16.257], [0.387, 9.993, 7.911], [7.653, 8.573, 10.007], [6.945, 0.299, 17.132], [1.448, 0.438, 5.666], [7.652, 1.659, 10.209], [3.5, 9.293, 17.806], [7.754, 7.709, 8.6], [7.756, 2.972, 12.411], [8.077, 10.421, 8.366], [5.63, 4.961, 10.735], [2.941, 2.772, 13.233], [0.643, 8.482, 5.729], [5.111, 9.277, 6.29], [0.287, 9.986, 6.288], [4.492, 8.036, 7.173], [2.027, 2.975, 5.628], [0.948, 0.635, 8.912], [1.867, 4.512, 7.589], [7.686, 4.374, 14.59], [8.471, 9.739, 23.089], [0.272, 6.938, 14.558], [4.591, 9.732, 24.576], [8.798, 9.865, 15.487], [7.603, 9.728, 18.969], [8.375, 1.277, 19.143], [5.699, 10.46, 19.214], [2.37, 6.188, 19.209], [3.676, 0.869, 16.001], [7.859, 6.129, 18.67], [0.637, 0.978, 24.186], [0.243, 2.699, 15.414], [7.356, 0.99, 22.806], [8.769, 6.26, 20.799], [8.514, 9.701, 20.842], [5.888, 0.985, 24.2], [4.642, 1.022, 20.557], [3.228, 6.223, 23.095], [0.876, 6.314, 20.923], [1.782, 9.725, 24.614], [4.066, 4.131, 18.665], [4.591, 6.227, 24.577], [3.64, 5.957, 20.773], [1.783, 6.223, 24.614], [8.896, 4.178, 18.847], [7.036, 6.239, 24.628], [1.786, 2.724, 24.613], [0.562, 9.76, 20.615], [4.641, 4.483, 22.612], [0.639, 7.976, 24.191], [4.637, 0.98, 22.614], [0.638, 4.476, 24.19], [2.218, 2.713, 18.751], [1.592, 8.02, 19.214], [4.594, 2.735, 24.569], [8.492, 6.658, 16.645], [10.129, 4.699, 20.507], [10.281, 7.86, 20.376], [0.995, 1.834, 20.025], [2.138, 9.948, 19.268], [3.523, 2.758, 20.894], [9.866, 0.904, 20.548], [9.884, 0.99, 22.602], [6.636, 4.825, 19.839], [9.888, 7.984, 22.607], [4.641, 7.975, 22.617], [9.841, 9.739, 24.561], [5.888, 4.485, 24.202], [8.474, 6.239, 23.095], [4.406, 4.075, 16.13], [7.359, 7.987, 22.81], [7.037, 2.737, 24.622], [7.034, 9.737, 24.619], [7.072, 7.862, 18.959], [4.848, 4.376, 20.6], [3.357, 10.007, 20.908], [2.11, 0.976, 22.798], [9.842, 6.234, 24.568], [8.908, 2.865, 20.991], [8.472, 2.74, 23.091], [3.227, 9.726, 23.097], [1.379, 4.379, 19.505], [7.083, 6.07, 15.333], [6.208, 2.84, 17.892], [9.886, 4.487, 22.606], [2.114, 7.974, 22.805], [7.358, 4.492, 22.811], [2.11, 4.475, 22.8], [9.963, 6.587, 18.597], [9.844, 2.735, 24.562], [5.89, 7.983, 24.204], [3.226, 2.727, 23.092], [2.865, 6.424, 15.131], [1.938, 8.947, 12.645], [1.03, 0.441, 17.88], [4.065, 0.034, 10.593], [2.118, 3.494, 14.461], [2.769, 8.92, 15.044], [9.399, 9.477, 18.174], [6.415, 5.309, 17.332], [4.333, 10.443, 13.838], [1.709, 3.101, 16.906], [1.649, 5.751, 17.222], [0.63, 8.314, 16.574], [3.958, 7.732, 16.32], [10.448, 6.368, 16.519], [3.881, 6.755, 17.895], [6.137, 2.5, 20.656], [1.18, 0.503, 15.244], [10.431, 9.985, 16.596], [1.878, 7.441, 13.769], [2.662, 4.592, 15.943], [5.274, 6.808, 15.442], [4.836, 0.101, 17.302], [4.519, 2.562, 13.62], [3.573, 1.16, 18.754], [7.505, 2.947, 19.36], [2.594, 10.332, 11.604]]}, "structure_after_r2SCAN": {"cell_angstrom": [10.5, 10.5, 30.0], "elements": "Si O O O O Si O Si O O O O O O O O Si O O O O Si Si O Si Si Si Si O O O O O O O O O Si O O O Si Si O O O Si O Si Si Si Si O O Si O O O O O O O Si Si O O Si Si O Si O O Hf O O O Hf O O Hf O Hf Hf Hf O O O Hf Hf Hf O O O O O O O O O O O Hf O Hf Hf O O O Hf Hf O Hf O Hf O O O O O Hf Hf O O O O O Hf O O O O Hf Hf O Hf O O O O O O O Hf Hf O O O O O O O O O O O O Ta Ta O O O Ta Ta Ga O Ta O O Ta Ga", "tags": "11111001100110100000000001110111011111111100100110011011011010110000000121211111112121121212121212212222112111111121222221222111221221112222122211111111111111111111111111", "positions_angstrom": [[2.883, 0.316, 14.702], [4.107, 5.488, 10.668], [7.891, 7.511, 11.13], [2.248, 6.259, 12.426], [1.578, 5.517, 10.008], [8.188, 0.898, 7.021], [1.486, 5.811, 5.372], [5.445, 1.3, 13.638], [8.914, 5.4, 12.382], [5.612, 6.841, 7.369], [10.018, 4.666, 8.631], [5.746, 3.409, 10.836], [10.264, 4.806, 15.963], [2.063, 1.444, 7.992], [8.784, 9.713, 10.513], [3.98, 1.221, 6.043], [5.26, 0.381, 6.614], [0.76, 6.857, 7.687], [5.217, 0.581, 8.215], [10.128, 4.132, 6.125], [8.543, 2.496, 7.348], [6.962, 6.324, 8.167], [1.515, 7.2, 6.281], [6.756, 0.891, 6.209], [4.861, 9.972, 9.323], [8.651, 4.057, 13.268], [6.825, 2.33, 11.371], [5.294, 4.383, 17.442], [9.312, 0.175, 6.047], [2.413, 1.311, 13.161], [6.298, 5.685, 12.092], [2.631, 3.707, 11.854], [3.102, 7.544, 6.495], [6.687, 1.339, 14.742], [6.124, 1.138, 12.199], [9.155, 1.905, 16.125], [6.216, 9.312, 9.989], [7.868, 0.889, 15.772], [1.428, 0.067, 10.299], [10.079, 1.427, 9.364], [6.458, 5.522, 9.472], [2.616, 5.223, 11.206], [1.259, 4.335, 6.085], [4.125, 8.691, 8.63], [10.024, 3.32, 13.692], [7.865, 5.227, 7.302], [2.407, 1.551, 6.362], [7.634, 7.224, 13.755], [7.708, 6.503, 12.318], [0.943, 5.465, 8.508], [9.067, 4.085, 7.38], [8.722, 0.609, 9.698], [5.359, 9.419, 16.255], [0.387, 9.993, 7.911], [7.662, 8.608, 9.98], [6.996, 0.551, 17.129], [1.448, 0.438, 5.666], [7.654, 1.704, 10.171], [3.547, 9.563, 17.807], [7.754, 7.709, 8.6], [7.854, 3.006, 12.381], [8.077, 10.421, 8.366], [5.65, 5.023, 10.758], [2.972, 2.897, 13.216], [0.643, 8.482, 5.729], [5.111, 9.277, 6.29], [0.287, 9.986, 6.288], [4.492, 8.036, 7.173], [2.027, 2.975, 5.628], [0.948, 0.635, 8.912], [1.867, 4.512, 7.589], [7.727, 4.469, 14.555], [8.517, 10.065, 23.06], [0.343, 7.088, 14.557], [4.636, 10.058, 24.546], [8.828, 10.092, 15.494], [7.633, 10.015, 18.954], [8.399, 1.579, 19.124], [5.736, 10.766, 19.216], [2.392, 6.502, 19.168], [3.704, 1.113, 15.982], [7.881, 6.421, 18.634], [0.682, 1.304, 24.157], [0.3, 2.917, 15.411], [7.402, 1.316, 22.776], [8.805, 6.573, 20.772], [8.543, 10.016, 20.829], [5.934, 1.311, 24.17], [4.677, 1.342, 20.526], [3.274, 6.549, 23.066], [0.901, 6.631, 20.891], [1.827, 10.051, 24.584], [4.101, 4.409, 18.642], [4.636, 6.553, 24.547], [3.663, 6.273, 20.741], [1.829, 6.548, 24.584], [8.908, 4.477, 18.831], [7.082, 6.565, 24.598], [1.832, 3.05, 24.583], [0.604, 10.074, 20.598], [4.686, 4.808, 22.582], [0.684, 8.302, 24.161], [4.682, 1.306, 22.585], [0.684, 4.801, 24.16], [2.252, 3.017, 18.758], [1.61, 8.322, 19.18], [4.639, 3.06, 24.539], [8.516, 6.84, 16.601], [10.163, 5.018, 20.469], [10.307, 8.18, 20.333], [1.004, 2.181, 20.024], [2.184, 10.232, 19.25], [3.546, 3.081, 20.865], [9.902, 1.204, 20.511], [9.929, 1.316, 22.573], [6.666, 5.133, 19.825], [9.934, 8.31, 22.577], [4.687, 8.301, 22.588], [9.887, 10.065, 24.531], [5.933, 4.811, 24.172], [8.52, 6.564, 23.065], [4.467, 4.311, 16.093], [7.404, 8.313, 22.78], [7.082, 3.062, 24.592], [7.079, 10.062, 24.589], [7.103, 8.149, 18.958], [4.872, 4.703, 20.571], [3.398, 10.331, 20.894], [2.156, 1.301, 22.769], [9.888, 6.559, 24.538], [8.925, 3.18, 20.969], [8.518, 3.065, 23.061], [3.272, 10.052, 23.067], [1.409, 4.699, 19.472], [7.123, 6.178, 15.304], [6.211, 3.075, 17.901], [9.931, 4.813, 22.576], [2.16, 8.3, 22.776], [7.404, 4.818, 22.781], [2.156, 4.801, 22.77], [9.99, 6.854, 18.573], [9.89, 3.061, 24.533], [5.935, 8.308, 24.174], [3.272, 3.053, 23.062], [2.97, 6.61, 15.092], [1.988, 9.074, 12.641], [1.04, 0.716, 17.898], [4.095, 0.08, 10.591], [2.178, 3.654, 14.442], [2.797, 9.113, 15.051], [9.447, 9.739, 18.21], [6.448, 5.532, 17.321], [4.382, 10.598, 13.863], [1.777, 3.371, 16.899], [1.693, 6.023, 17.184], [0.614, 8.553, 16.547], [4.034, 7.972, 16.29], [10.481, 6.586, 16.479], [3.935, 7.018, 17.875], [6.159, 2.828, 20.67], [1.232, 0.701, 15.265], [10.46, 10.231, 16.582], [1.941, 7.571, 13.736], [2.716, 4.809, 15.899], [5.376, 7.082, 15.424], [4.868, 0.373, 17.291], [4.554, 2.705, 13.584], [3.598, 1.453, 18.737], [7.528, 3.242, 19.364], [2.625, 10.446, 11.588]]}, "run_times": ["melt and quench of 2 cells with the learned potential PET-MAD, 64 runs (170 atoms): 2,412 to 5,219 s each on 4 vCPUs (AMD EPYC, Intel Xeon).", "r²SCAN relaxation, 128 runs (170 atoms): 120 to 754 s each on 16 vCPUs (AMD EPYC, Intel Xeon).", "HSE06 single point, 4 runs (170 atoms): 473 to 785 s each on 16 vCPUs (AMD EPYC, Intel Xeon)."]}